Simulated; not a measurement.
{"formula": "NaLi3Th2Se6", "space_group": "C2/m", "property": "effective masses", "method": {"name": "r²SCAN without spin–orbit coupling or phonons, as the bare bands' conductivity masses, averaged over each edge's carriers at 300 K", "program": "The DFT code and BoltzTraP2 26.3.1", "known_error": "We have no test on the bands of thorium, whose masses depend strongly on the functional."}, "notes": ["A carrier's mass is the harmonic mean over directions.", "The distance to the next band is the least at one k-point, among the states within 0.1 eV of the edge.", "Values are capped at 50 mₑ. A heavier mass is only rough, and the interpolation's noise can make it far too light.", "In reality an actinide's 5f bands are much changed by spin–orbit coupling and by correlation, which are left out, so the figures for any edge that is made of them are only a rough guide.", "Coordinates of k are in the reciprocal axes of the conventional cell.", "The remaining notes are on the crystal's structure and ground state.", "The gap in r²SCAN is typically 20 to 30% too narrow, by our tests."], "values": {"electron_mass_mₑ": 0.84, "electron_masses_by_direction_mₑ": {"along c": 0.53, "along b": 0.61, "normal to the bc plane": 15}, "electron_density_of_states_mass_mₑ": 1.3, "effective_density_of_conduction_states_at_300_K_per_cm3": 3.7e+19, "conduction_bottom_at": "zone-boundary point k = (1, 0, 0)", "distance_to_the_next_conduction_band_eV": 0.39, "hole_mass_mₑ": 1.1, "hole_masses_by_direction_mₑ": {"along c": 0.39, "along b": 4.1, "normal to the bc plane": "over 50"}, "hole_density_of_states_mass_mₑ": 3.3, "effective_density_of_valence_states_at_300_K_per_cm3": 1.5e+20, "valence_top_at": "zone-boundary point k = (0.5, 0.5, 0)", "distance_to_the_next_valence_band_eV": 0.39}, "structure": {"cell": {"a": 17.502, "b": 4.238, "c": 8.222, "beta": 101.76}, "sites": [["Na", "2a", 0, 0, 0], ["Li", "2c", 0, 0, 0.5], ["Li", "4i", 0.3407, 0, 0.1647], ["Th", "4i", 0.3442, 0, 0.6808], ["Se", "4i", 0.1681, 0, 0.5757], ["Se", "4i", 0.1748, 0, 0.0893], ["Se", "4i", 0.4954, 0, 0.2603]], "relaxed_in": "r²SCAN", "starting_structure": "a calculated one from the Alexandria database"}, "ground_state": {"method": "r²SCAN", "program": "dft", "energy_above_hull_meV_per_atom": 43, "magnetic_order": "none"}, "notes_on_the_results": {"notes": ["Holes, whose edge lies at the zone-boundary point k = (0.5, 0.5, 0): 0.39 mₑ along c, 4.06 along b and 240 normal to the bc plane, with a harmonic mean of 1.07. Their density-of-states mass, with all bands and valleys, is 3.31 mₑ. At the edge's own wavevector, the next band lies 0.87 eV lower. Among the states within 0.1 eV of the edge, that vertical distance falls to about 0.39 eV."]}, "run_times": {"this_property": ["r²SCAN single point with band energies, 5 runs (12 atoms, 36 k-points): from 11 s (bands at 58 k-points) to 30 s (bands at 320 k-points) on 16 vCPUs (Intel Xeon), summing to 1.7 min.", "BoltzTraP2, band interpolation and Boltzmann transport (12 atoms, 6 bands, 582 irreducible k-points): 6 s on 4 vCPUs (Intel Xeon).", "Together these used 28 vCPU-minutes."]}}